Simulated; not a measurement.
{"formula": "HoMn2O5", "space_group": "Pbam", "property": "magnetic ground state among collinear orders", "method": {"name": "r²SCAN+U (U = 1.7 eV on Mn)", "program": "our DFT code", "known_error": "On oxides and halides with a U in our tests, it told rightly whether a magnet has a net moment or is an antiferromagnet in 158 of 184, missed measured ordered moments by 0.3 μB on average, and gave an order to 10 of 11 that really have none. Its competing phases and elements may have used one too. Put on one zero, their energies agreed within 0.13 meV per atom in nine of ten, but about one magnetic run in fifty ended in another state."}, "notes": ["The moments are spins alone, and a site's is that within a sphere whose radius is about 0.4 of its atom's shortest bond.", "A label such as Mn1 counts that element's sites, in the structure's order.", "Ho is calculated as trivalent, with its 4f electrons held in the core, so their moment and levels are left out. Its PAW file is pslibrary's, regenerated with an added f projector that was set by agreement with VASP.", "In our tests on oxides, the gap in r²SCAN with a U missed measured ones by 0.5 eV on average, and was about as often too wide as too narrow."], "caution": "Some of these results are doubtful; see the notes after them.", "structure": {"cell": {"a": 7.211, "b": 8.462, "c": 5.679}, "sites": [["Ho", "4g", 0.1365, 0.3289, 0], ["Mn", "4e", 0, 0, 0.2542], ["Mn", "4h", 0.0865, 0.6512, 0.5], ["O", "4f", 0, 0.5, 0.27], ["O", "4g", 0.1636, 0.0567, 0], ["O", "4h", 0.1511, 0.0685, 0.5], ["O", "8i", 0.1066, 0.7939, 0.2414]], "relaxed_in": "r²SCAN+U (U = 1.7 eV on Mn)", "starting_structure": "a calculated one from the Materials Project"}, "values": {"magnetic_order_without_4f_moments": "antiferromagnetic", "kind_of_order_is_decided_in_this_method": true, "net_moment_without_4f_moments_μB_per_formula_unit": 0.0, "site_moments_without_4f_moments_μB": {"Mn1": [2.61, -2.61], "Mn2": [3.27, -3.27], "O3": [0.04, -0.04]}, "list_of_orders": [{"order": "the ground state's order (spins opposed in none of the Mn1–Mn1 pairs at 2.80 Å, all of the Mn2–Mn2 pairs at 2.85 Å, none of the Mn1–Mn2 pairs at 3.32 Å, half at 3.54 Å and half of the Mn1–Mn1 pairs at 5.56 Å)", "energy_meV_per_magnetic_atom": -6.0}, {"order": "spins opposed in none of the Mn1–Mn1 pairs at 2.80 Å, none of the Mn2–Mn2 pairs at 2.85 Å, none of the Mn1–Mn2 pairs at 3.32 Å, all at 3.54 Å and all of the Mn1–Mn1 pairs at 5.56 Å", "energy_meV_per_magnetic_atom": -0.3}, {"order": "spins opposed in none of the Mn1–Mn1 pairs at 2.80 Å, half of the Mn2–Mn2 pairs at 2.85 Å, 1/4 of the Mn1–Mn2 pairs at 3.32 Å, 3/4 at 3.54 Å and all of the Mn1–Mn1 pairs at 5.56 Å", "energy_meV_per_magnetic_atom": -0.2}, {"order": "parallel spins", "energy_meV_per_magnetic_atom": 0}, {"order": "spins opposed in all of the Mn1–Mn1 pairs at 2.80 Å, all of the Mn2–Mn2 pairs at 2.85 Å, half of the Mn1–Mn2 pairs at 3.32 Å, half at 3.54 Å and none of the Mn1–Mn1 pairs at 5.56 Å", "energy_meV_per_magnetic_atom": 1.0}]}, "ground_state": {"method": "r²SCAN+U", "program": "our DFT code", "energy_above_hull_meV_per_atom": 0}, "notes_on_the_results": {"notes": ["By their coarse meshes of k-points, the list's energies can be several meV off.", "Spins are parallel out to 2.79 Å, and opposed in all of the Mn2–Mn2 pairs at 2.85 Å and in none of the Mn1–Mn1 pairs at 2.89 Å.", "This is the lowest state found from 45 collinear starts. The list's distances and energies, per Mn, are from rougher runs with fewer k-points, on the structure relaxed from parallel spins. With the two compared states relaxed and with the full k-points, this state lies 7.3 meV per Mn below parallel spins. The list leaves out further states, from −0.1 up.", "The electrons with a U may settle in several states, and this is the lowest that a search found in this cell."]}}